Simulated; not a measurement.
{"formula": "Ba3SiN3", "space_group": "Cmce", "property": "relaxed structure and formation energy", "method": {"name": "r²SCAN+rVV10", "program": "dft", "known_error": "On layered crystals in our tests, it missed measured formation enthalpies by 0.08 eV per atom and volumes by 1.9% on average. Its competing phases and elements may have used any of our builds. Put on one zero, their energies agreed within 0.13 meV per atom in nine of ten, but about one magnetic run in fifty ended in another state."}, "notes": ["A learned potential took the relaxation's first steps, and DFT finished it. No distortion of lower symmetry was looked for, except any that an order of spins or orbitals brings, so the crystal may be unstable against one.", "The hull is built from a list of measured and predicted phases of these elements, in the same method. Most of those were relaxed by a learned potential and then loosely by DFT, which in a few left the potential's cell as it was.", "The states at the Fermi level are averaged over about 0.1 eV.", "A label such as Ba1 counts that element's sites, in the structure's order.", "The formation energy is relative to bcc Ba, diamond Si and N₂ molecules.", "Our list of phases has no other structure of this formula, so none was compared."], "values": {"formation_energy_eV_per_atom": -1.027, "energy_above_hull_meV_per_atom": 73, "cohesive_energy_eV_per_atom": 4.72, "band_gap_eV": 0.0, "states_at_fermi_level_per_eV_per_atom": 0.17, "unenhanced_sommerfeld_coefficient_mJ_per_K2_per_mol_of_atoms": 0.39, "density_g_per_cm3": 4.47, "volume_Å3_per_atom": 25.56, "magnetic_order": "none", "dimensions_of_bonding": 2, "is_polar": false, "nearest_neighbours_Å": {"Si–N": 1.75, "Ba–N": 2.6}, "neighbours": {"Ba1": "7 N at 2.60 to 3.11 Å", "Ba2": "3 N (1 at 2.61, 1 at 2.62 and 1 at 3.06 Å, the nearest two 98° apart) and 1 Si at 3.06 Å [BaN₃Si, all to one side, with angles of 33 to 127°; 1 more N at 3.56 Å]", "Si": "4 N (2 at 1.75 and 2 at 1.79 Å) and 1 Si at 2.43 Å [SiN₄ tetrahedron, angles 94 to 114°]", "N1": "2 Si at 1.79 Å (86° apart) and 3 Ba (1 at 2.60, 1 at 2.69 and 1 at 2.87 Å)", "N2": "1 Si at 1.75 Å and 5 Ba (2 at 2.61 to 2.62 and 3 at 3.02 to 3.11 Å)"}, "shortest_distances_of_other_pairs_Å": {"Ba–Ba": 3.41}, "lowest_mixture_of_other_formulas": [{"formula": "BaSiN2", "space_group": "Cmce", "share_of_atoms": 0.571, "formation_energy_eV_per_atom": -1.447, "structure_is_from": "the Materials Project"}, {"formula": "Ba2N", "space_group": "R-3m", "share_of_atoms": 0.429, "formation_energy_eV_per_atom": -0.637, "structure_is_from": "the Materials Project"}], "energy_above_that_mixture_meV_per_atom": 73}, "structure": {"cell": {"a": 23.003, "b": 6.605, "c": 9.42}, "sites": [["Ba", "8f", 0, 0.0837, 0.1715], ["Ba", "16g", 0.1496, 0.2406, 0.355], ["Si", "8d", 0.4473, 0, 0], ["N", "8f", 0, 0.1783, 0.4392], ["N", "16g", 0.0951, 0.1053, 0.6355]], "relaxed_in": "r²SCAN+rVV10", "before_relaxation": {"source": "a calculated one from the Alexandria database", "space_group": "Cmce", "cell": {"a": 23.2, "b": 6.825, "c": 9.473}, "sites": [["Ba", "8f", 0, 0.0865, 0.1729], ["Ba", "16g", 0.1508, 0.2363, 0.353], ["Si", "8d", 0.4471, 0, 0], ["N", "8f", 0, 0.1763, 0.4423], ["N", "16g", 0.0953, 0.0988, 0.6377]]}}, "notes_on_the_results": {"notes": ["Through its 7 N, Ba1 shares faces with 2 Ba, edges with 3 Ba and 4 Si, and corners with 10 Ba and 2 Si. Through its 3 N, Ba2 shares edges with 2 Ba and 1 Si, and corners with 8 Ba (Ba–N–Ba 92 to 160°) and 1 Si. Through its 4 N, Si shares edges with 6 Ba and 1 Si, and corners with 4 Ba.", "The strongest bonds, judged by their lengths, form layers, and the shortest contact between those is Ba–Ba at 5.02 Å.", "The relaxation ended with a net 0.20 μB in its cell of 28 atoms, which counts as only a trace, so the final run had no spin."]}, "run_times": {"relaxation_and_ground_state": ["The learned potential PET-MAD, first guess at the structure, which DFT may not use (28 atoms): 17 s on 4 vCPUs (AMD EPYC).", "r²SCAN+rVV10 single point, 3 runs (28 atoms): from 11 s (48 k-points, light settings) to 23 s (20 k-points, spin-polarised) on 16 vCPUs (AMD EPYC), summing to 54 s.", "r²SCAN+rVV10 relaxation, 2 runs (28 atoms): 31 s (144 k-points, 4 steps) and 2.7 min (60 k-points, spin-polarised, 7 steps) on 16 vCPUs (AMD EPYC).", "r²SCAN+rVV10 single point with band energies (28 atoms, 72 k-points, bands at 82 k-points): 41 s on 16 vCPUs (AMD EPYC).", "Together these used 78 vCPU-minutes."]}}